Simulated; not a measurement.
{"formula": "CaRuO3", "space_group": "R-3c", "property": "electric field gradients and quadrupole couplings", "method": {"name": "r²SCAN", "program": "dft", "known_error": "In our tests on 74 crystals, none a known magnet or with a U, 83 quadrupole couplings lay typically 10% from the measured ones, but small ones can be far off, and in four salts with nearly degenerate d orbitals Fe's Mössbauer splittings were mostly 1.6 to 3 times too large."}, "notes": ["The gradients are for atoms at rest. Vzz is the tensor's principal value of largest size. A coupling is the size of eQVzz/h, for the isotope's tabulated quadrupole moment Q (Stone, IAEA, INDC(NDS)-0833, 2021).", "The gradients are those of the magnetic state, whose order, uneven filling of the orbitals or slight distortion can give a site a gradient or an asymmetry that the structure's symmetry forbids. Where it makes a site's atoms differ, the largest is given. An NQR line leaves out the hyperfine field of that order, which would split it.", "The remaining notes are on the crystal's structure and ground state.", "Without a U, r²SCAN can turn an insulating oxide or halide with moments into a metal.", "r²SCAN can give a metal moments that are too large, or that the real one lacks, and can choose the wrong order."], "caution": "Some of these results are doubtful; see the notes after them.", "structure": {"cell": {"a": 5.515, "c": 13.002}, "sites": [["Ca", "6a", 0, 0, 0.25], ["Ru", "6b", 0, 0, 0], ["O", "18e", 0.4154, 0, 0.25]], "relaxed_in": "r²SCAN", "starting_structure": "a calculated one from the Open Quantum Materials Database"}, "values": {"sites": {"Ca": {"Vzz_1e21_V_per_m2": 3.55, "asymmetry": 0.0, "isotope": "43Ca", "quadrupole_coupling_size_MHz": 3.5, "highest_NQR_line_MHz": 0.751}, "Ru": {"Vzz_1e21_V_per_m2": -1.18, "asymmetry": 0.0, "isotope": "101Ru", "quadrupole_coupling_size_MHz": 13.1, "highest_NQR_line_MHz": 3.93}, "O": {"Vzz_1e21_V_per_m2": 9.07, "asymmetry": 0.03, "Vzz_axis": "at 14° to its shortest bond (to Ru)", "isotope": "17O", "quadrupole_coupling_size_MHz": 5.62, "highest_NQR_line_MHz": 1.68}}}, "ground_state": {"method": "r²SCAN", "program": "dft", "energy_above_hull_meV_per_atom": 30, "magnetic_order": "ferromagnetic"}, "notes_on_the_results": {"notes": ["Among the atoms of O, Vzz lies along 3 different directions.", "By Löwdin's projections, O's p orbital along the axis of Vzz holds 1.51 electrons, and the two across it 1.73 each on average. These counts move charge from anions to cations, so they compare only between sites with like neighbours, and to about 0.03 electron. In our tests such counts followed large changes of a gradient, but not always those of about 10%.", "At Ca and Ru, a coarser mesh of k-points may change the gradient by up to a quarter, or by 0.04 × 10²¹ V/m² where it is small.", "The remaining notes are on the crystal's structure and ground state.", "The crystal lies 30 meV per atom above another structure of this formula, a measured one (COD 1533864) in space group Pnma.", "The Ru ions lie on a symmetry axis and, by a rough count from the net moment, may have their d level partly filled, and no run started from a Jahn–Teller distortion that alternates from ion to ion. So r²SCAN could have missed a gap that needs such a distortion, or an order of the orbitals or charges.", "The ground state leaves out spin–orbit coupling, which is strong on Ru, and can change or remove the moments, and with them the order and any gap."]}, "run_times": {"this_property": ["r²SCAN single point with electric field gradients, 2 runs (10 atoms, spin-polarised): 23 s (12×12×12 k-mesh) and 51 s (15×15×15 k-mesh) on 16 vCPUs (AMD EPYC).", "r²SCAN single point (10 atoms, 1,024 k-points, spin-polarised): 21 s on 16 vCPUs (AMD EPYC).", "Together these used 25 vCPU-minutes."]}}